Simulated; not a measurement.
{"formula": "Ga3Al2P3S3", "space_group": "Pmm2", "property": "point defect", "of": {"defect": "Cr on Ga's site", "site": ["Ga", "2h", 0.5, 0.1678, 0.492]}, "method": {"name": "r²SCAN supercell at one k-point, searched from several starting structures in PBEsol, corrected for its size, and set against HSE06's band edges", "program": "VASP 6.6.1, with our DFT code for the band edges and the permittivity, and pydefect 0.10.1 for the correction", "known_error": "Twenty-nine levels of Ti to Cu, nearly all in tetrahedral semiconductors, were 0.2 eV from measured ones on average, but both in gaps of over 3.5 eV were 0.8 too high; formation energies were 0.5 eV off for Schottky and Frenkel pairs, nearly all in halides, and a like calculation of neutral oxygen vacancies was 0.8 eV off."}, "notes": ["Where Cr has a partly filled d or f shell, its levels are less sure, since r²SCAN misplaces such a shell.", "The remaining notes are on the crystal's structure and ground state.", "The gap in r²SCAN is typically 20 to 30% too narrow, by our tests."], "caution": "Some of these results are doubtful; see the notes after them.", "structure": {"cell": {"a": 3.784, "b": 11.364, "c": 5.423}, "sites": [["Ga", "1a", 0, 0, 0], ["Ga", "2h", 0.5, 0.1678, 0.492], ["Al", "2g", 0, 0.344, 0.9824], ["P", "1c", 0.5, 0, 0.7445], ["P", "2g", 0, 0.1737, 0.2393], ["S", "1b", 0, 0.5, 0.2175], ["S", "2h", 0.5, 0.3362, 0.7348]], "relaxed_in": "r²SCAN", "starting_structure": "a calculated one, made by putting other elements into a structure from the Materials Project or the Crystallography Open Database and relaxing it with the learned potential PET-OMat"}, "values": {"host_band_gap_eV": 2.67, "stable_charges": [1, 0, -1, -2], "transition_levels": [{"charges": "+1/0", "above_valence_band_eV": 0.42, "below_conduction_band_eV": 2.25}, {"charges": "0/-1", "above_valence_band_eV": 1.48, "below_conduction_band_eV": 1.19}, {"charges": "-1/-2", "above_valence_band_eV": 2.3, "below_conduction_band_eV": 0.37}], "formation_energy_with_fermi_level_at_valence_band_top_eV": {"+1": 0.86, "0": 1.29, "-1": 2.77, "-2": 5.07}, "formation_energy_with_fermi_level_in_mid_gap_eV": 1.29, "growth_for_these_energies": {"favours_the_defect": "most", "chemical_potentials_from_elements_at_0_K_eV": {"Cr": -0.18, "Ga": -0.09}, "in_equilibrium_with": ["the phases into which the crystal would decompose, in its place", "solid GaP from the Materials Project", "solid CrP from the Materials Project"]}, "unpaired_electrons": {"+1": 2, "0": 3, "-1": 4, "-2": 5}, "capture_of_a_carrier": {"charge_before": -1, "captures": "hole", "zero_phonon_line_eV": 1.48, "relaxation_energy_eV": 0.27, "mean_phonon_energy_meV": 36, "huang_rhys_factor": 7.4, "classical_barrier_to_nonradiative_capture_eV": 1.36, "emission_peak_if_radiative_eV": 1.21, "emission_width_at_300_K_eV": 0.3}}, "ground_state": {"method": "r²SCAN", "program": "our DFT code", "energy_above_hull_meV_per_atom": 37, "magnetic_order": "none"}, "notes_on_the_results": {"notes": ["Charges from +3 to −3 were calculated, in a supercell of 66 atoms whose images lie 10.8 Å apart. There, at one mean-value k-point, away from Γ, VASP relaxed 41 defect structures with PBEsol, and then, with r²SCAN, the best at each charge that the defect held. A relaxation stops, often at its first step in the second functional, once it is predicted to gain under 4 meV more in the first or 8 meV in the second, and that gain is counted. One that runs out of steps may have up to 50 meV left. The size correction (after Kumagai and Oba) uses a static permittivity of 8.6 to 10.1 by axis. Of two sites it is on the one that is lowest at a charge of +3, by 0.13 eV in PBEsol. Its other charges were started only there, and on another site its levels may differ.", "Aligned by the mean electrostatic potential, HSE06's valence-band top lies 0.35 eV below r²SCAN's, and its conduction-band bottom 0.11 eV above r²SCAN's, whose gap is 2.21 eV with the supercell's settings. Unless it is said below, a deep level stays put while those edges move, so its depth changes by that edge's shift.", "At a charge of +1, with two unpaired electrons and 82% of the atoms' spin on one Cr, it has 1 S at 2.22 Å and 3 P at 2.31 Å, where Ga had 1 S at 2.32 Å and 3 P at 2.34 Å. At a charge of 0, with three unpaired electrons and 87% of the atoms' spin on one Cr, it has 1 S at 2.30 Å and 3 P at 2.35 Å, where Ga had 1 S at 2.32 Å and 3 P at 2.34 Å. At a charge of −1, with four unpaired electrons and 91% of the atoms' spin on one Cr, it has 3 P at 2.38 to 2.42 Å and 1 S at 2.38 Å, where Ga had 1 S at 2.32 Å and 3 P at 2.34 Å. At a charge of −2, with five unpaired electrons and 89% of the atoms' spin on one Cr, it has 3 P at 2.39 Å and 1 S at 2.39 Å, where Ga had 1 S at 2.32 Å and 3 P at 2.34 Å.", "These energies put the crystal 37 meV per atom above its competing phases of other formulas, so it is taken as level with them, which narrows the chemical potentials' range or fixes them.", "At a charge of −1 the defect can capture a hole from the valence-band top, which frees 1.48 eV. The atoms then move, by 2.2 amu^½ Å in mass-weighted distance, and give 0.27 eV to phonons, so the emission peaks at 1.21 eV. Of that relaxation, 0.07 eV is the correction for the cell's size, mostly for the ions' polarisation beyond it. The motion and its forces are only those within the cell. By the forces that set off that motion, the phonons' mean energy is 36 meV, and so the Huang–Rhys factor is 7.4. That makes the band 0.23 eV wide at half its height in the cold, and 0.30 eV at 300 K. The two states' parabolas cross 1.4 eV up, which is the classical barrier to capture without light. Any error in HSE06's gap passes into these energies. Stiff modes rule the phonons' mean energy, so the Huang–Rhys factor is a lower bound. This isn't the light of a transition within Cr's own d or f shells, which wasn't calculated. In our tests in GaN, this method's emission peaks were 0.15 to 0.9 eV too low.", "With the Fermi level at the valence-band top, the formation energy is 2.65 eV at a charge of +3 and 9.60 eV at −3. By these runs those charges are never stable, and in a larger cell the defect may not keep them.", "With the Fermi level less than 0.14 eV below the conduction-band bottom its energy is below zero, so it would form until it had pushed the Fermi level back.", "Only the nearest neighbours are listed, so longer bonds may be left out. HSE06 often makes so wide a gap too narrow, by a few tenths of an eV or, in the widest, by over 2 eV, so levels may lie further from one edge or both than is given, and one just inside the true gap may be missed. The edges' error also passes into the formation energies of charged states, and of those with a shallow or localised carrier."]}, "run_times": {"this_property": ["Our DFT code, r²SCAN single point (11 atoms, 40 k-points): 10 s on 4 vCPUs (Intel Xeon).", "Our DFT code, HSE06 single point with band energies (11 atoms, 36 k-points, bands at 4 k-points): 73 s on 16 vCPUs (Intel Xeon).", "Our DFT code, r²SCAN single point with band energies (11 atoms, 96 k-points, bands at 4 k-points): 18 s on 4 vCPUs (Intel Xeon).", "Our DFT code, r²SCAN DFPT Γ-point phonons, permittivity and Born charges with their ground state (11 atoms, 64 k-points, further k-points of its own for the field's response): 59 s on 16 vCPUs (Intel Xeon).", "pydefect, finite-size charge corrections, 45 runs: 2 to 4 s each on 4 vCPUs (AMD EPYC), summing to 1.9 min.", "Its runs, timed or not, include those on the perfect crystal, and any on an element, but not those behind its hull of competing phases."]}}